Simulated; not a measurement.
{"material": "amorphous Si₅₃Al₄₇ oxide", "family": "silicate, aluminate and oxynitride glasses", "design": {"Al": 47, "Mg": 0, "Sr": 0, "La": 0, "Y": 0, "Sc": 0, "Ta": 0, "Ti": 0, "nitrogen": 0}, "nominal_atomic_percent": {"Si": 19.17, "Al": 17.0, "O": 63.83}, "method": "A learned potential (a NEP fitted to r²SCAN) cooled 16 melts of about 400 atoms from 3730 K at 7 K/ps in LAMMPS. Anions were kept from pairing in the melts, and any percentage of N in the name is of the anions. The densities and neighbours are the potential's, at 300 K, over the 16 that stayed amorphous. The mean coordination counts the anions around a cation, which lie within 2.4 Å of Al and 2.1 Å of Si. The neighbours are counted in the same way. The rest are means over small cells, which the potential quenched faster. r²SCAN in the DFT code relaxed the atoms without spin, in a cell whose volume the potential had set, and HSE06 was run on the result. A gap lies between a cell's highest filled and lowest empty levels at Γ, so tail and defect states count. The formation energy is from the elements' crystals and O₂ and N₂ molecules, with no correction. The quench is many orders of magnitude faster than any real melt's, and the glass has no hydrogen or pores, so a deposited film may be denser or lighter. This composition may crystallise or unmix when it is really melted.", "check_against_measurements": {"summary": "This method's density was compared with 56 measurements on bulk silicate, aluminate and oxynitride glasses, of which 23 were new after the potential's last refit. It was 4% low on average and 11% low at worst, in the only glass with Ta, and a change between two glasses was off by 3.7% (root mean square). Only one glass had Ti, and every one with nitrogen also had Mg, Sr, Sc, Y or La. The number density is the same quantity over the known mean mass, so it has the same errors. No deposited film was compared, and nor was any gap, formation energy or coordination number.", "properties": {"density": {"bar": "met", "least_change_taken_as_resolved": "8%"}, "number density": {"bar": "met", "least_change_taken_as_resolved": "8%"}}}, "density_g_per_cm3": {"mean": 2.468, "standard_error": 0.01}, "atoms_per_nm3": {"mean": 73.645, "standard_error": 0.286}, "mean_coordination": {"mean": 4.135, "standard_error": 0.009}, "formation_energy_ev_per_atom": {"mean": -2.974, "standard_error": 0.006}, "r2scan_gap_ev": {"mean": 4.622, "standard_error": 0.11}, "hse06_gap_ev": {"mean": 5.736, "standard_error": 0.111}, "each_glass_density_g_per_cm3": [2.419, 2.448, 2.533, 2.439, 2.427, 2.462, 2.509, 2.499, 2.417, 2.49, 2.467, 2.504, 2.498, 2.503, 2.466, 2.409], "neighbours": {"Al": {"O": {"number": 4.273, "distance_angstrom": 1.81}}, "Si": {"O": {"number": 4.012, "distance_angstrom": 1.631}}}, "small_cells": {"asked": 6, "relaxed": 6, "with_hse06": 6, "whose_relaxation_ended_early": 0, "with_crystalline_order": 0}, "run_times": ["a learned potential's quench at 7 K/ps in LAMMPS, 4 melts to a run, 4 runs (398 to 401 atoms): 3,450 to 4,175 s each on 4 vCPUs (AMD EPYC).", "a learned potential's quench of 6 small cells in LAMMPS (80 atoms): 237 s on 4 vCPUs (AMD EPYC).", "r²SCAN relaxation, 6 runs (80 to 83 atoms): 13 to 24 s each on 16 vCPUs (AMD EPYC, Intel Xeon).", "r²SCAN single point, 6 runs (80 to 83 atoms): 5 to 9 s each on 16 vCPUs (AMD EPYC, Intel Xeon).", "HSE06 single point, 6 runs (80 to 83 atoms): 13 to 21 s each on 16 vCPUs (AMD EPYC, Intel Xeon)."]}